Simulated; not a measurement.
{"formula": "CrSb", "space_group": "P6_3/mmc", "property": "Bader charges", "method": {"name": "r²SCAN, with Bader's analysis of the density", "program": "our DFT code", "known_error": "In our tests on over 100 crystals, our DFT code's and VASP's mean charges of an element differed by 0.01 e in the median, and by about 0.3 e at most, in perchlorates, where our DFT code's match a calculation with all the electrons."}, "notes": ["A Bader charge is not an oxidation state: in a salt it's usually smaller, and in an alloy it also counts how the atoms share the space.", "Our own script averages the atoms' charges, and gives any maximum of the density on a bond between two like atoms of a non-metal or metalloid to those atoms.", "Electrons between the atoms, as in an electride, count as an atom's unless the density has a maximum there.", "The values leave out spin–orbit coupling.", "The remaining notes are on the crystal's structure and ground state.", "r²SCAN can give a metal moments that are too large, or that the real one lacks, and can choose the wrong order.", "r²SCAN's large moments on Cr made several metals' volumes over 5% too large in our tests."], "structure": {"cell": {"a": 4.173, "c": 5.531}, "sites": [["Cr", "2a", 0, 0, 0], ["Sb", "2c", "1/3", "2/3", 0.25]], "relaxed_in": "r²SCAN", "starting_structure": "a calculated one from the Open Quantum Materials Database"}, "values": {"mean_charges_e": {"Cr": 0.7, "Sb": -0.7}, "mean_basin_volumes_Å3": {"Cr": 13.0, "Sb": 28.7}}, "ground_state": {"method": "r²SCAN", "program": "our DFT code", "energy_above_hull_meV_per_atom": 0, "magnetic_order": "antiferromagnetic"}, "notes_on_the_results": {"notes": ["The remaining notes are on the crystal's structure and ground state.", "The crystal's relaxation began in space group Pnma with 8 atoms in the primitive cell, and ended within 0.03 Å of the higher symmetry of space group P6_3/mmc."]}, "run_times": {"this_property": ["Our DFT code, r²SCAN single point with Bader charges (8 atoms, 540 k-points, spin-polarised): 32 s on 16 vCPUs (Intel Xeon)."]}}